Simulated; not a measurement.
{"formula": "SrSnV2O8", "space_group": "C2/c", "property": "point defect", "of": {"defect": "La on Sr's site"}, "method": {"name": "HSE06 supercell at one k-point, with the atoms held where r²SCAN left them after a search in PBEsol, and corrected for its size", "program": "VASP 6.6.1, with our DFT code for the band gap and the permittivities, and pydefect 0.10.1 for the correction"}, "notes": ["Charges from +1 to −1 were calculated, in a supercell of 96 atoms whose images lie 10.3 Å apart. There, at one mean-value k-point, away from Γ, VASP relaxed ten defect structures with PBEsol, and then, with r²SCAN, the best at each charge that the defect held. A relaxation stops, often at its first step in the second functional, once it is predicted to gain under 4 meV more in the first or 8 meV in the second, and that gain is counted. One that runs out of steps may have up to 50 meV left. The size correction (after Kumagai and Oba) uses a static permittivity of 7.3 to 10.4 by axis.", "Only the nearest neighbours are listed, so longer bonds may be left out.", "In such a compound of V, HSE06's gap may be too wide as well as too narrow, and the levels' depths err with it.", "The remaining notes are on the crystal's structure and ground state.", "In our tests on thirteen oxides of pentavalent V, the gap in r²SCAN was from 13% narrower than the measured one to 30% wider, and more often wider."], "caution": "Some of these results are doubtful; see the notes after them.", "values": {"host_band_gap_eV": 4.86, "stable_charges": [1, 0], "further_charges_may_be_stable": true, "transition_levels": [{"charges": "+1/0", "above_valence_band_eV": 3.78, "below_conduction_band_eV": 1.08}]}, "structure": {"cell": {"a": 16.718, "b": 5.669, "c": 8.583, "beta": 118.91}, "sites": [["Sr", "4e", 0, 0.6724, 0.25], ["Sn", "4c", 0.25, 0.25, 0], ["V", "8f", 0.1404, 0.2327, 0.2611], ["O", "8f", 0.0396, 0.2804, 0.087], ["O", "8f", 0.1375, 0.0408, 0.8557], ["O", "8f", 0.1589, 0.4722, 0.4033], ["O", "8f", 0.2254, 0.2254, 0.2083]], "relaxed_in": "r²SCAN", "starting_structure": "a guess, made by putting other elements into another crystal's structure, and relaxing or resizing it with learned potentials"}, "ground_state": {"method": "r²SCAN", "program": "our DFT code", "energy_above_hull_meV_per_atom": 0, "magnetic_order": "none"}, "notes_on_the_results": {"notes": ["VASP then ran HSE06 on three of the defect's structures and on the perfect cell, with the atoms held. Those are the states that were stable in r²SCAN or might become so, with any other spin that lay lowest in PBEsol but that neither of the two could hold, and the hybrid hasn't tested any other charge. The valence-band top is the perfect cell's highest level, moved by r²SCAN's step from its k-point to the true top, and the gap of 4.9 eV is HSE06's by our DFT code. These values leave out spin–orbit coupling, which hardly changes the ground state's gap.", "As the Fermi level rises through the gap, the defect's charge goes from +1 to 0. (+1/0) lies 3.78 eV above the valence-band top and 1.08 eV below the conduction-band bottom. No negative state was found to be stable in the gap (but no starting structure put a second electron into the first one's distortion).", "Counting from the valence-band top, the study from r²SCAN's energies, in the same gap, has (+1/0) at 3.71 eV. That study's energy at a charge of 0 isn't plain r²SCAN's, whose self-interaction tends to spread a carrier. The trapped electron's energy is taken from its orbital, as calculated in the same structure without that carrier.", "At a charge of +1, it has 8 O at 2.52 to 2.65 Å, where Sr had 8 O at 2.59 to 2.87 Å. At a charge of 0, with one unpaired electron and 93% of the atoms' spin on one V, it has 8 O at 2.44 to 2.70 Å, where Sr had 8 O at 2.59 to 2.87 Å.", "At a charge of 0, HSE06 leaves a force of 0.8 eV/Å, net of any in the perfect cell, on an atom, so that state might gain up to some tenths of an eV by relaxing. With self-interaction taken out, the study in r²SCAN traps an electron 1.15 eV from the conduction-band bottom, at a charge of 0. Methods can differ by half an eV or more on such a carrier, even on one structure.", "Where La has a partly filled d or f shell, its levels are less sure, since its structures and spins come from semilocal functionals, and a hybrid too can misplace such a shell. At a charge of −1 the extra electrons spread widely from each of the search's usual starting structures that settled in PBEsol, whose conduction band lies too low. A DX centre isn't ruled out."], "on_the_method": {"known_error": "Twenty donors' levels were 0.13 eV from measured ones on average, but the eight deeper than 0.1 eV were 0.3 off and the worst 1.2."}}, "run_times": {"this_property": ["Our DFT code, HSE06 single point with band energies (24 atoms, 16 k-points, bands at 2 k-points): 61 s on 16 vCPUs (Intel Xeon).", "Our DFT code, r²SCAN single point with band energies (24 atoms, 60 k-points, bands at 4 k-points): 9 s on 16 vCPUs (Intel Xeon).", "Our DFT code, r²SCAN DFPT Γ-point phonons, permittivity and Born charges with their ground state (24 atoms, 24 k-points, further k-points of its own for the field's response): 54 s on 16 vCPUs (Intel Xeon).", "pydefect, finite-size charge corrections, 19 runs: 2 to 5 s each on 4 vCPUs, summing to 57 s.", "Its runs, timed or not, include those on the perfect crystal, and the semilocal search for the defect's structures."]}}